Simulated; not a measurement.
{"material": "amorphous Si₇₀H₃₀ at 1.919 g/cm³", "nominal_atomic_percent": {"H": 30.0, "Si": 70.0}, "how_its_cells_were_made": "Learned potentials (NEPs) cooled 6 melts of about 127 atoms (starting temperature 2000 to 2400 K) at 4.4 to 18 K/ps, at the stated density. Of several coolings of each, the amorphous one of lowest energy was annealed by the learned potential PET-MAD. The amorphous ones were 5 from NEP89 and 1 from the NEP fitted to PBEsol. VASP, in r²SCAN+rVV10 without spin, then relaxed each glass's atoms at 0 K. Springs hindered gas molecules from forming while it was hot. The density is an input. So fast a quench leaves far more dangling bonds than a real film has, and the composition may really crystallise or unmix.", "cells": 6, "density": {"method": "It's an input.", "g_per_cm3": 1.92}, "pressure": {"method": "The static pressure at that density, in r²SCAN+rVV10 by our DFT code.", "known_error": "It was within 1.5 GPa of VASP's in 19 films. It depends on the quench, and isn't a prediction of a deposited film's stress.", "gpa": 0.6}, "thermal_conductivity": {"method": "Calculated by the harmonic theory of Allen and Feldman, in r²SCAN+rVV10 without spin, by our plane-wave PAW DFT code. That relaxed each cell's atoms again at its volume, to 0.003 eV/Å, and found its force constants by perturbation theory, at 500 eV and the k-point (¼, ¼, ¼). They were interpolated to 4×4×4 wavevectors, with the long-ranged forces of the Born charges. Those forces are left out in cells 1, 2, 3, 5 and 6, where the filled and empty levels at that k-point, which may be a defect's, lie within 0.5 eV, and the levels there are smeared by 0.05 eV. A mode's diffusivity sums its couplings to the others by the heat flux, and we gave that sum's delta function a Gaussian's standard deviation of 1.1 meV, which is four spacings of the lower half of the modes. The modes have Bose–Einstein statistics, and the structure is frozen at every temperature. Anharmonicity, the long free paths of sound waves, any electrons' heat and a film's interfaces are left out.", "known_error": "It failed its check, and can read far too low. For 17 films of silicon nitride, silicon and carbon at room temperature, it gave a median 0.7 of the measured value, and 0.4 to 1.0 for eight in ten. It told them apart no better than one constant does. Hydrogenated silicon came out at a third of the measured value, and a bulk diamond-like carbon at under a tenth. Three carbon films read 0.8 to 1.5 at room temperature, and 0.4 to 0.9 at 100 K.", "numerical_tests": "In tests on ten networks' cells, more k-points moved the value at 300 K by 1% or less, and the Born charges' forces by up to 3%. Twice the atoms raised silicon's by 11%. VASP's force constants, with our own sum, agreed within about 1% in one cell.", "cautions": ["Some of these results are doubtful; see the notes after them."], "at_300_k_w_per_m_k": 0.482, "its_standard_error_over_the_cells": 0.006, "by_cell_at_300_k_w_per_m_k": {"1": 0.51, "2": 0.47, "3": 0.488, "4": 0.47, "5": 0.475, "6": 0.479}, "thermal_diffusivity_at_300_k_mm2_per_s": 0.298, "by_temperature_w_per_m_k": {"100 K": 0.3, "150 K": 0.382, "200 K": 0.431, "250 K": 0.462, "300 K": 0.482, "400 K": 0.505, "500 K": 0.517, "600 K": 0.524}, "notes_on_the_results": {"cautions": ["In cell 1, halving or doubling the Gaussian changes the value at 100 K by 10%."]}}, "minimum_thermal_conductivity": {"method": "Cahill and Pohl's formula, for comparison, with the speeds of sound from Voigt's averages of VASP's r²SCAN+rVV10 elastic constants. For those a learned potential proposed how the ions follow a strain.", "known_error": "For 17 films, the value at 300 K was a median 0.75 of the measured one, and 0.55 to 1.5 for eight in ten. It told them apart no better than one constant does.", "longitudinal_and_transverse_speeds_km_per_s": [6.24, 3.66], "at_300_k_w_per_m_k": 0.98, "at_high_temperature_w_per_m_k": 1.1}, "thermodynamics": {"method": "Our harmonic sums over the same r²SCAN+rVV10 modes of our DFT code, at constant volume.", "known_error": "They weren't checked against measurements. They leave out anharmonicity, expansion, the glass transition and the configurational entropy.", "heat_capacity_j_per_g_k": {"100 K": 0.325, "150 K": 0.505, "200 K": 0.652, "250 K": 0.762, "300 K": 0.843, "400 K": 0.948, "500 K": 1.01, "600 K": 1.06}, "vibrational_entropy_at_300_k_j_per_k_and_mole_of_atoms": 16.8, "zero_point_energy_mev_per_atom": 103.0}, "vibrations": {"method": "Our sums over the same harmonic r²SCAN+rVV10 modes and Allen–Feldman diffusivities of our DFT code, with the cells pooled. A participation ratio is 1 where all atoms share a mode's energy equally.", "known_error": "They weren't checked against measurements. In four cells of various glasses, VASP's wavenumbers agreed within about 5 cm⁻¹ (root mean square). So small a cell describes the lowest band poorly, and overstates a localised mode's participation ratio.", "columns": ["per cent of the modes", "their mean diffusivity in mm²/s", "per cent of the conductivity at 300 K", "their mean participation ratio at Γ", "per cent of the infrared intensity at Γ, by the Born charges of cell 4"], "by_wavenumber_per_cm": {"0 to 100": [5.6, 0.883, 24.3, 0.35, 0.4], "100 to 200": [20.4, 0.439, 42.6, 0.41, 1.9], "200 to 300": [8.7, 0.308, 11.8, 0.29, 1.4], "300 to 400": [12.0, 0.235, 11.1, 0.32, 1.5], "400 to 500": [19.4, 0.111, 7.4, 0.28, 3.9], "500 to 600": [10.0, 0.044, 1.3, 0.11, 10.9], "600 to 700": [9.4, 0.056, 1.2, 0.07, 41.2], "700 to 800": [2.8, 0.025, 0.1, 0.04, 4.8], "800 to 900": [1.2, 0.003, 0.0, 0.02, 4.9], "900 to 1000": [0.5, 0.002, 0.0, 0.02, 0.9], "1500 to 1600": [0.1, 0.0, 0.0, 0.01, 0.0], "1900 to 2000": [0.1, 0.0, 0.0, 0.01, 0.0], "2000 to 2100": [1.0, 0.004, 0.0, 0.01, 1.3], "2100 to 2200": [7.4, 0.004, 0.0, 0.01, 24.9], "2200 to 2300": [1.4, 0.003, 0.0, 0.01, 2.0]}}, "run_times": ["r²SCAN+rVV10 relaxation, perturbation theory and Allen–Feldman sums in our DFT code, 5 runs (126 to 127 atoms): 1,750 to 2,399 s each on 16 vCPUs (AMD EPYC).", "r²SCAN+rVV10 relaxation, perturbation theory with a field and Allen–Feldman sums in our DFT code (127 atoms): 2,009 s on 16 vCPUs (AMD EPYC)."]}